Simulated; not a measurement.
{"formula": "UH4I5", "space_group": "I4", "property": "effective masses", "method": {"name": "r²SCAN+rVV10 without spin–orbit coupling or phonons, as the bare bands' conductivity masses, averaged over each edge's carriers at 300 K", "program": "The DFT code and BoltzTraP2 26.3.1"}, "notes": ["A carrier's mass is the harmonic mean over directions.", "The distance to the next band is the least at one k-point, among the states within 0.1 eV of the edge.", "The masses are averaged over magnetic domains.", "The moments are held in their order, which a real crystal may have lost at 300 K. Another order, even of nearly the same energy, can halve or double a heavy mass.", "In reality an actinide's 5f bands are much changed by spin–orbit coupling and by correlation, which are left out, so the figures for any edge that is made of them are only a rough guide.", "The remaining notes are on the crystal's structure and ground state.", "A partly filled 5f shell has several states in r²SCAN, and a calculation can end in one that is up to 0.1 eV per atom above the lowest, with another gap and another ranking of the magnetic orders.", "The ground state's moments on uranium are the spins alone, without the orbital moments that spin–orbit coupling brings. The real moments on uranium, and their order, may be quite different, or they may vanish.", "r²SCAN puts the filled 5f levels of uranium too high and the empty ones too low, so the real gap may be much wider than r²SCAN's, as it was by 1.5 to 2 eV in our tests of three dioxides.", "r²SCAN+rVV10 can choose the wrong magnetic order, or give one to a crystal that really has none."], "caution": "Some of these results are doubtful; see the notes after them.", "values": {"electron_mass_mₑ": 4.9, "electron_masses_by_direction_mₑ": {"in the ab plane": 20, "along c": 1.9}, "electron_density_of_states_mass_mₑ": 5.7, "effective_density_of_conduction_states_at_300_K_per_cm3": 3.5e+20, "distance_to_the_next_conduction_band_of_its_spin_eV": 0.17, "hole_mass_mₑ": 3.3, "hole_masses_by_direction_mₑ": {"in the ab plane": 4.9, "along c": 2.0}, "hole_density_of_states_mass_mₑ": 4.8, "effective_density_of_valence_states_at_300_K_per_cm3": 2.6e+20, "distance_to_the_next_valence_band_of_its_spin_eV": 0.06}, "structure": {"cell": {"a": 10.753, "c": 6.085}, "sites": [["U", "2a", 0, 0, 0], ["H", "8c", 0.0118, 0.4675, 0.2479], ["I", "2a", 0, 0, 0.4998], ["I", "8c", 0.1283, 0.2338, 0.9994]], "relaxed_in": "r²SCAN+rVV10", "starting_structure": "a calculated one from the Alexandria database"}, "ground_state": {"method": "r²SCAN+rVV10", "program": "dft", "energy_above_hull_meV_per_atom": 64, "magnetic_order": "antiferromagnetic"}, "notes_on_the_results": {"notes": ["The gap of these bands, 0.76 eV, is well under HSE06's, 1.57, so their edges may be other states than the real ones, or have other shapes.", "The magnetic cell is twice as large as the crystal's primitive cell. That folds the bands, so the next band can be the same one, brought from another wavevector."], "on_the_method": {"known_error": "We have no test on magnets or on bands as narrow as its electrons' and holes', whose masses depend strongly on the functional, and whose real carriers often hop as small polarons."}}, "run_times": {"this_property": ["r²SCAN+rVV10 single point with band energies, 5 runs (20 atoms, 96 k-points, spin-polarised): from 2.7 min (bands at 50 k-points) to 5.8 min (bands at 320 k-points) on 16 vCPUs (Intel Xeon), summing to 22 min.", "BoltzTraP2, band interpolation and Boltzmann transport (20 atoms, 16 bands, 361 irreducible k-points): 9 s on 4 vCPUs (AMD EPYC).", "Together these used 5.8 vCPU-hours."]}}